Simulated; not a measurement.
{"formula": "KCe2S6", "space_group": "Immm", "property": "electric field gradients and quadrupole couplings", "method": {"name": "r²SCAN+rVV10", "program": "dft", "known_error": "In our tests on 74 crystals, none a known magnet or with a U, 83 quadrupole couplings lay typically 10% from the measured ones, but small ones can be far off, and in four salts with nearly degenerate d orbitals Fe's Mössbauer splittings were mostly 1.6 to 3 times too large."}, "notes": ["The gradients are for atoms at rest. Vzz is the tensor's principal value of largest size. A coupling is the size of eQVzz/h, for the isotope's tabulated quadrupole moment Q (Stone, IAEA, INDC(NDS)-0833, 2021). A site's number counts its element's sites in the structure's order.", "Spin–orbit coupling is left out, which can move the gradients at and beside Ce. In our tests it moved some heavy elements' by next to nothing, and Bi's in Bi₂Se₃ by over half.", "The gradients are those of the magnetic state, whose order, uneven filling of the orbitals or slight distortion can give a site a gradient or an asymmetry that the structure's symmetry forbids. Where it makes a site's atoms differ, the largest is given. An NQR line leaves out the hyperfine field of that order, which would split it.", "The remaining notes are on the crystal's structure and ground state.", "r²SCAN leaves the 4f electron of trivalent Ce at the Fermi level, which can make an insulator a metal. A partly filled 4f shell has several states in r²SCAN, and a calculation can end in one that is up to 0.1 eV per atom above the lowest.", "r²SCAN+rVV10 can give a metal moments that are too large, or that the real one lacks, and can choose the wrong order."], "caution": "Some of these results are doubtful; see the notes after them.", "values": {"sites": {"K": {"Vzz_1e21_V_per_m2": 0.19, "asymmetry": 0.48, "Vzz_axis": "along b", "isotope": "39K", "quadrupole_coupling_size_MHz": 0.272, "highest_NQR_line_MHz": 0.141}, "Ce": {"Vzz_1e21_V_per_m2": null}, "S1": {"Vzz_1e21_V_per_m2": -0.72, "asymmetry": 0.87, "isotope": "33S", "quadrupole_coupling_size_MHz": 1.22, "highest_NQR_line_MHz": 0.68}, "S2": {"Vzz_1e21_V_per_m2": 24.7, "asymmetry": 0.07, "isotope": "33S", "quadrupole_coupling_size_MHz": 41.4, "highest_NQR_line_MHz": 20.7}}}, "structure": {"cell": {"a": 4.067, "b": 5.429, "c": 20.411}, "sites": [["K", "2a", 0, 0, 0], ["Ce", "4j", 0.5, 0, 0.3169], ["S", "4i", 0, 0, 0.2225], ["S", "8l", 0, 0.1915, 0.4022]], "relaxed_in": "r²SCAN+rVV10", "starting_structure": "a guess, made by putting other elements into another crystal's structure, and relaxing or resizing it with learned potentials"}, "ground_state": {"method": "r²SCAN+rVV10", "program": "dft", "energy_above_hull_meV_per_atom": 0, "magnetic_order": "ferromagnetic", "kind_of_order_is_decided_in_this_method": false}, "notes_on_the_results": {"notes": ["In 10²¹ V/m², Vzz comes out as −7.2 (asymmetry 0.24) at Ce. That isn't given as a value, since the f shell may be partly filled, and this calculation can't be relied on for which of its orbitals are filled.", "At S1 and S2, a coarser mesh of k-points may change the gradient by up to a quarter, or by 0.04 × 10²¹ V/m² where it is small.", "Where the asymmetry is near 1, Vzz's sign and axis say little.", "The remaining notes are on the crystal's structure and ground state.", "The magnetic order is undecided, since the lowest states are too close to rank with confidence."]}, "run_times": {"this_property": ["r²SCAN+rVV10 single point with electric field gradients, 2 runs (9 atoms, spin-polarised): 47 s (960 k-points) and 3.6 min (1,875 k-points) on 16 vCPUs."]}}